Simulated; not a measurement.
{"formula": "NbCoGe", "space_group": "F-43m", "property": "Bader charges", "method": {"name": "r²SCAN, with Bader's analysis of the density", "program": "our DFT code", "known_error": "In our tests on over 100 crystals, our DFT code's and VASP's mean charges of an element differed by 0.01 e in the median, and by about 0.3 e at most, in perchlorates, where our DFT code's match a calculation with all the electrons."}, "notes": ["A Bader charge is not an oxidation state: in a salt it's usually smaller, and in an alloy it also counts how the atoms share the space.", "Our own script averages the atoms' charges, and gives any maximum of the density on a bond between two like atoms of a non-metal or metalloid to those atoms.", "The remaining notes are on the crystal's structure and ground state.", "In an intermetallic compound, boride, carbide or silicide of a transition metal, the gap in r²SCAN can be too wide as well as too narrow."], "values": {"mean_charges_e": {"Nb": 1.28, "Co": -0.83, "Ge": -0.45}, "mean_basin_volumes_Å3": {"Nb": 14.1, "Co": 13.8, "Ge": 17.6}}, "structure": {"cell": {"a": 5.67}, "sites": [["Nb", "4a", 0, 0, 0], ["Co", "4c", 0.25, 0.25, 0.25], ["Ge", "4b", 0.5, 0.5, 0.5]], "relaxed_in": "r²SCAN", "starting_structure": "a calculated one from the Alexandria database"}, "ground_state": {"method": "r²SCAN", "program": "our DFT code", "energy_above_hull_meV_per_atom": 0, "magnetic_order": "none"}, "run_times": {"this_property": ["Our DFT code, r²SCAN single point with Bader charges (3 atoms, 9×9×9 k-mesh): 8 s on 4 vCPUs (AMD EPYC)."]}}